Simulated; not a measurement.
{"formula": "Ba3SnTa2O9", "space_group": "P-3m1", "property": "electronic permittivity and Born charges", "method": {"name": "HSE06 perturbation theory, with the ions held, on the structure from r²SCAN", "program": "dft", "known_error": "In our tests of HSE06 on 19 crystals without moments, the electronic permittivity was typically 2% from the measured one, and at worst 35% too low."}, "notes": ["The indices and the reflectance, at normal incidence, hold well below the gap and above the vibrations, and the polarisability is by Clausius and Mossotti's relation. A single permittivity is a mean over directions, and the single index and the reflectance follow from the mean electronic permittivity. The principal indices are listed lowest first, and the birefringence is their spread.", "Tensors have x along a and y in the plane of a and b, and a Born tensor is that of the atom at its site's listed position, with a row for each direction of the field. An element's sites are numbered in the structure's order.", "The values leave out spin–orbit coupling.", "The remaining notes are on the crystal's structure and ground state.", "The gap in r²SCAN is typically 20 to 30% too narrow, by our tests."], "caution": "Some of these results are doubtful; see the notes after them.", "values": {"electronic_permittivity": 4.76, "refractive_index": 2.18, "principal_refractive_indices": [2.133, 2.204, 2.204], "birefringence": 0.071, "reflectance_below_the_gap": 0.138, "electronic_polarisability_Å3_per_formula_unit": 30.7, "electronic_permittivity_tensor": [[4.86, 0, 0], [0, 4.86, 0], [0, 0, 4.55]], "born_charges_e": [{"site": "Ba1", "mean": 2.71, "tensor": [[2.79, 0, 0], [0, 2.79, 0], [0, 0, 2.56]]}, {"site": "Ba2", "mean": 2.85, "tensor": [[2.93, 0, 0], [0, 2.93, 0], [0, 0, 2.69]]}, {"site": "Sn", "mean": 4.1, "tensor": [[3.38, 0, 0], [0, 3.38, 0], [0, 0, 5.55]]}, {"site": "Ta", "mean": 7.11, "tensor": [[7.43, 0, 0], [0, 7.43, 0], [0, 0, 6.48]]}, {"site": "O1", "mean": -3.04, "tensor": [[-1.96, 0, 0], [0, -4.08, -1.47], [0, -1.62, -3.08]]}, {"site": "O2", "mean": -2.94, "tensor": [[-3.67, 1.21, -2.05], [1.21, -2.27, 1.18], [-1.35, 0.78, -2.87]]}]}, "structure": {"cell": {"a": 5.918, "c": 7.633}, "sites": [["Ba", "1a", 0, 0, 0], ["Ba", "2d", "1/3", "2/3", 0.3136], ["Sn", "1b", 0, 0, 0.5], ["Ta", "2d", "1/3", "2/3", 0.8376], ["O", "3e", 0.5, 0, 0], ["O", "6i", 0.1759, 0.8241, 0.704]], "relaxed_in": "r²SCAN", "starting_structure": "a calculated one from the Alexandria database"}, "ground_state": {"method": "r²SCAN", "program": "dft", "energy_above_hull_meV_per_atom": 119, "magnetic_order": "none"}, "notes_on_the_results": {"notes": ["The structure's stability wasn't tested in HSE06. In r²SCAN a vibration at Γ is imaginary, at 146i cm⁻¹."]}, "run_times": {"this_property": ["HSE06 single point (15 atoms, 18 k-points): 8 s on 16 vCPUs (Intel Xeon).", "HSE06 DFPT permittivity and Born charges with their ground state (15 atoms, 18 k-points, further k-points of its own for the field's response): 71 s on 16 vCPUs (Intel Xeon).", "Together these used 21 vCPU-minutes."]}}